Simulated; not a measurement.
{"formula": "ScPd4Au", "space_group": "Cmmm", "property": "electric field gradients and quadrupole couplings", "method": {"name": "r²SCAN", "program": "our DFT code", "known_error": "These runs use's own PAW data, which differ from the ground state's."}, "notes": ["The gradients are for atoms at rest. Vzz is the tensor's principal value of largest size. A coupling is the size of eQVzz/h, for the isotope's tabulated quadrupole moment Q (Stone, IAEA, INDC(NDS)-0833, 2021). A site's number counts its element's sites in the structure's order.", "Spin–orbit coupling is left out, which can move the gradients at and beside Au. In our tests it moved some heavy elements' by next to nothing, and Bi's in Bi₂Se₃ by over half."], "caution": "Some of these results are doubtful; see the notes after them.", "structure": {"cell": {"a": 4.049, "b": 11.578, "c": 4.061}, "sites": [["Sc", "2a", 0, 0, 0], ["Pd", "4i", 0, 0.3354, 0], ["Pd", "4j", 0, 0.168, 0.5], ["Au", "2c", 0.5, 0, 0.5]], "relaxed_in": "r²SCAN", "starting_structure": "a calculated one from the Alexandria database"}, "values": {"sites": {"Sc": {"Vzz_1e21_V_per_m2": 0.51, "asymmetry": 0.01, "isotope": "45Sc", "quadrupole_coupling_size_MHz": 2.7, "highest_NQR_line_MHz": 0.579}, "Pd1": {"Vzz_1e21_V_per_m2": -4.64, "asymmetry": 0.45, "isotope": "105Pd", "quadrupole_coupling_size_MHz": 74.1, "highest_NQR_line_MHz": 21.4}, "Pd2": {"Vzz_1e21_V_per_m2": -4.99, "asymmetry": 0.11, "isotope": "105Pd", "quadrupole_coupling_size_MHz": 79.7, "highest_NQR_line_MHz": 23.8}, "Au": {"Vzz_1e21_V_per_m2": -17.3, "asymmetry": 0.03, "Vzz_axis": "along b", "isotope": "197Au", "quadrupole_coupling_size_MHz": 229, "highest_NQR_line_MHz": 114}}}, "ground_state": {"method": "r²SCAN", "program": "our DFT code", "energy_above_hull_meV_per_atom": 17, "magnetic_order": "none"}, "notes_on_the_results": {"notes": ["By Löwdin's projections in our DFT code, Au's d orbitals hold 9.64 electrons, and dxy + dx²−y² − (dxz + dyz)/2 − dz² is −0.03, with z along the axis of Vzz. These counts move charge from anions to cations, so they compare only between sites with like neighbours, and to about 0.03 electron. A positive imbalance makes Vzz more positive, but uneven p orbitals, which aren't counted, often outweigh it.", "The gradient at Pd1 and Pd2 is what is left of large parts that cancel. In our repeats of gradients over 0.3 × 10²¹ V/m² that passed our other checks, our DFT code's and VASP's sizes differed by over a quarter at 3 of 36 sites of Pd.", "The gradient at Au is less sure than the known error says. Those of linear gold(I) were 11 to 38% too small, and those of square-planar gold(III) up to 1.9 mm/s off, most of all where the measured one is near zero.", "At Sc, Pd1 and Pd2, a coarser mesh of k-points may change the gradient by up to a quarter, or by 0.04 × 10²¹ V/m² where it is small."]}, "run_times": {"this_property": ["Our DFT code, r²SCAN single point with electric field gradients (6 atoms, 4,080 k-points): 3.2 min on 4 vCPUs (Intel Xeon).", "Our DFT code, r²SCAN single point with electric field gradients on a coarser k-mesh as a check (6 atoms, 1,944 k-points): 59 s on 4 vCPUs (Intel Xeon).", "Our DFT code, r²SCAN single point (6 atoms, 900 k-points): 28 s on 4 vCPUs (AMD EPYC).", "Together these used 19 vCPU-minutes."]}}